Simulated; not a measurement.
{"formula": "Ag2VI3O11", "space_group": "Pbca", "property": "a calculation that gave no result", "of": "relaxed structure and ground state", "method": {"name": "SCAN", "program": "VASP 6.6.1", "in_general": "The crystal is relaxed with density functional theory in VASP, a plane-wave PAW code, using SCAN, a meta-GGA functional, with spin. DFT starts from a learned potential's guess (PET-MAD or PET-OMat) where that lies near the starting structure, and from the starting structure too where the guess goes far. A few collinear magnetic orders are tried wherever a moment survives, and the relaxation keeps the starting symmetry unless such an order lowers it. All this is at 0 K, for perfectly ordered crystals, without zero-point energy, spin–orbit coupling, a Hubbard U or long-range dispersion forces. VASP gives the energies, forces and stresses, and our own optimiser moves the atoms and the cell, with the stress corrected for the finite cutoff."}, "notes": ["Its times may leave out other runs that it had begun."], "structure": {"relaxed_in": null, "starting_structure": "a measured one from the Crystallography Open Database", "before_relaxation": {"space_group": "Pbca", "cell": {"a": 7.172, "b": 35.245, "c": 7.776}, "sites": [["Ag", "8c", 0.0529, 0.0834, 0.2249], ["Ag", "8c", 0.0536, 0.2385, 0.7829], ["V", "8c", 0.0485, 0.5805, 0.7778], ["I", "8c", 0.1777, 0.6847, 0.0531], ["I", "8c", 0.1871, 0.6484, 0.5332], ["I", "8c", 0.2482, 0.0076, 0.0165], ["O", "8c", 0.0179, 0.1196, 0.8801], ["O", "8c", 0.0458, 0.6867, 0.4612], ["O", "8c", 0.0545, 0.5301, 0.9022], ["O", "8c", 0.0561, 0.0369, 0.9447], ["O", "8c", 0.0747, 0.1869, 0.4173], ["O", "8c", 0.0835, 0.6055, 0.947], ["O", "8c", 0.1813, 0.6896, 0.8229], ["O", "8c", 0.202, 0.6213, 0.3351], ["O", "8c", 0.2211, 0.5312, 0.2225], ["O", "8c", 0.2207, 0.7336, 0.1053], ["O", "8c", 0.2348, 0.0738, 0.6925]]}}, "notes_on_the_results": {"notes": ["It was stopped before it finished."]}, "run_times": {"this_calculation": ["The learned potential PET-OMat, first guess at the structure, which DFT may not use (136 atoms): 37 s on 4 vCPUs (AMD EPYC).", "VASP, SCAN single point (136 atoms, 9 k-points, spin-polarised, light settings): 3.6 h on 16 vCPUs (Intel Xeon).", "The learned potential PET-OMat, finite-difference Hessian to precondition DFT's relaxation (136 atoms): 36 s on 4 vCPUs (AMD EPYC).", "VASP, SCAN relaxation, unfinished (136 atoms, 12 k-points): 5.0 h on 32 vCPUs (AMD EPYC).", "VASP, SCAN single point, unfinished (136 atoms, 9 k-points, spin-polarised, light settings): 6.0 h on 16 vCPUs (AMD EPYC).", "Together these used 314 vCPU-hours."]}}